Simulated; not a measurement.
{"formula": "Ag2Te2Se", "space_group": "P-1", "property": "plasma frequency and Fermi velocity", "method": {"name": "r²SCAN+rVV10", "program": "The DFT code and BoltzTraP2 26.3.1", "known_error": "In our tests on 28 metals, its plasma frequencies missed the measured ones by 13% in the median and were mostly too high, most of all in the magnets Fe and FeSn, at 1.7 and 2.6 times the measured."}, "notes": ["BoltzTraP2 interpolated the bands from 1190 irreducible k-points. The sums over the Fermi surface are at 300 K, without spin–orbit coupling. The plasma frequency is Drude's, unscreened. All electrons are taken to have one mean free path λ, which isn't calculated. Correlations that make electrons heavier are left out.", "The remaining notes are on the crystal's structure and ground state.", "r²SCAN+rVV10 puts Cu's and Ag's filled d levels too high, so such a compound's gap is typically 0.6 to 1.1 eV too narrow, and can close."], "caution": "Some of these results are doubtful; see the notes after them.", "values": {"plasma_frequency_eV": 1.47, "rms_fermi_velocity_1e5_m_per_s": 3.6, "resistivity_times_mean_free_path_1e-16_ohm_m2": 97.4, "lowest_plasma_frequency_eV": 0.76, "highest_plasma_frequency_eV": 1.9, "resistivity_times_mean_free_path_along_best_axis_1e-16_ohm_m2": 68.5, "resistivity_times_mean_free_path_along_worst_axis_1e-16_ohm_m2": 237}, "structure": {"cell": {"a": 4.449, "b": 7.692, "c": 7.927, "alpha": 81.44, "beta": 76.19, "gamma": 81.99}, "sites": [["Ag", "2i", 0.0383, 0.1689, 0.0535], ["Ag", "2i", 0.4244, 0.1262, 0.3311], ["Te", "2i", 0.0856, 0.8695, 0.2992], ["Te", "2i", 0.2388, 0.6059, 0.6754], ["Se", "2i", 0.5007, 0.6393, 0.1223]], "relaxed_in": "r²SCAN+rVV10", "starting_structure": "a calculated one from the Alexandria database"}, "ground_state": {"method": "r²SCAN+rVV10", "program": "dft", "energy_above_hull_meV_per_atom": 91, "magnetic_order": "none"}, "notes_on_the_results": {"notes": ["The plasma frequency is 1.90 eV at 13° from [1−10], 1.53 at 8° from c and 0.76 at 28° from [110], with a root mean square of 1.47. On their own k-mesh, these sums have 0.17 states per eV and atom at the Fermi level.", "The resistivity times λ is 68.5 × 10⁻¹⁶ Ω m² at 16° from [1−10], 83.5 at 12° from c and 237 at 27° from [11−1], with a harmonic mean of 97.4.", "In this method it has few carriers, whose number rests on a slight overlap of the bands, so these figures are only rough."]}, "run_times": {"this_property": ["r²SCAN+rVV10 single point with band energies, 5 runs (10 atoms, 192 k-points): from 21 s (bands at 164 k-points) to 47 s (bands at 1,190 k-points) on 16 vCPUs (AMD EPYC), summing to 2.3 min.", "BoltzTraP2, band interpolation and Boltzmann transport, 3 runs (10 atoms, 4 bands): from 3 s (164 irreducible k-points) to 9 s (1,190 irreducible k-points) on 4 vCPUs (AMD EPYC), summing to 16 s.", "Together these used 38 vCPU-minutes."]}}